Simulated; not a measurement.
{"formula": "Ag2ZnSiTe4", "space_group": "I-42m", "property": "relaxed structure and formation energy", "method": {"name": "r²SCAN+rVV10", "program": "dft", "known_error": "On compounds with a large volume per atom in our tests, it missed measured formation enthalpies by 0.06 eV per atom and volumes by 1.7% on average. Its competing phases and elements may have used any of our builds. Put on one zero, their energies agreed within 0.13 meV per atom in nine of ten, but about one magnetic run in fifty ended in another state."}, "notes": ["A learned potential took the relaxation's first steps, and DFT finished it. No distortion of lower symmetry was looked for, except any that an order of spins or orbitals brings, so the crystal may be unstable against one.", "The values with spin–orbit coupling rest on a further run, with no atom moved. All the others leave it out.", "The hull is built from a list of measured and predicted phases of these elements, in the same method. Most of those were relaxed by a learned potential and then loosely by DFT, which in a few left the potential's cell as it was.", "In our tests the cohesive energies of 22 transition metals missed by 0.4 eV per atom on average, and a compound carries its elements' errors in proportion.", "The formation energy is relative to fcc Ag, hcp Zn, diamond Si and trigonal Te.", "Our list of phases has no other structure of this formula, so none was compared.", "Its two gaps alone don't show whether spin–orbit coupling has inverted the bands.", "r²SCAN+rVV10 puts Cu's and Ag's filled d levels too high, so such a compound's gap is typically 0.6 to 1.1 eV too narrow, and can close.", "With spin–orbit coupling a gap in r²SCAN+rVV10 is usually too narrow, unless the bands are inverted, so it needn't be nearer the real one than the gap without."], "caution": "Some of these results are doubtful; see the notes after them.", "values": {"formation_energy_eV_per_atom": -0.163, "energy_above_hull_meV_per_atom": 34, "cohesive_energy_eV_per_atom": 3.02, "band_gap_eV": 0.49, "gap_is_direct": true, "least_direct_gap_eV": 0.49, "density_g_per_cm3": 5.78, "volume_Å3_per_atom": 29.42, "magnetic_order": "none", "formation_energy_with_spin_orbit_eV_per_atom": -0.155, "band_gap_with_spin_orbit_eV": 0.3, "least_direct_gap_with_spin_orbit_eV": 0.3, "dimensions_of_bonding": 3, "is_polar": false, "nearest_neighbours_Å": {"Si–Te": 2.54, "Zn–Te": 2.68, "Ag–Te": 2.75}, "neighbours": {"Ag": "4 Te at 2.75 Å [AgTe₄ tetrahedron, angles 102 to 113°]", "Zn": "4 Te at 2.68 Å [ZnTe₄ tetrahedron]", "Si": "4 Te at 2.54 Å [SiTe₄ tetrahedron]", "Te": "1 Si at 2.54 Å, 1 Zn at 2.68 Å and 2 Ag at 2.75 Å"}, "lowest_mixture_of_other_formulas": [{"formula": "Ag8SiTe6", "space_group": "Pmn2_1", "share_of_atoms": 0.469, "formation_energy_eV_per_atom": -0.085, "structure_is_from": "Alexandria"}, {"formula": "SiTe2", "space_group": "P2_1/c", "share_of_atoms": 0.281, "formation_energy_eV_per_atom": -0.082, "structure_is_by_analogy": true}, {"formula": "ZnTe", "space_group": "F-43m", "share_of_atoms": 0.25, "formation_energy_eV_per_atom": -0.534, "structure_is_from": "the Materials Project"}], "energy_above_that_mixture_meV_per_atom": 34}, "structure": {"cell": {"a": 6.047, "c": 12.875}, "sites": [["Ag", "4d", 0, 0.5, 0.25], ["Zn", "2a", 0, 0, 0], ["Si", "2b", 0, 0, 0.5], ["Te", "8i", 0.2402, 0.2402, 0.3837]], "relaxed_in": "r²SCAN+rVV10", "before_relaxation": {"source": "a guess, made by putting other elements into a structure that a learned potential had relaxed, and scaling its cell", "space_group": "I-42m", "cell": {"a": 6.273, "c": 12.58}, "sites": [["Ag", "4d", 0, 0.5, 0.25], ["Zn", "2a", 0, 0, 0], ["Si", "2b", 0, 0, 0.5], ["Te", "8i", 0.227, 0.227, 0.378]]}}, "notes_on_the_results": {"notes": ["With a gap as narrow as this crystal's, r²SCAN+rVV10 can put the wrong valley lowest, as it does in Ge.", "Through its 4 Te, Ag shares corners with 4 Ag (Ag–Te–Ag 102°), 4 Zn and 4 Si. Through its 4 Te, Zn shares corners with 8 Ag and 4 Si. Through its 4 Te, Si shares corners with 8 Ag and 4 Zn.", "No moments survive from a start with parallel spins.", "The band gap is direct, at Γ."]}, "run_times": {"relaxation_and_ground_state": ["The learned potential PET-MAD, first guess at the structure, which DFT may not use (8 atoms): 13 s on 4 vCPUs (Intel Xeon).", "r²SCAN+rVV10 single point, 4 runs (8 atoms): from 11 s (75 k-points) to 23 s (36 k-points, spin-polarised) on 4 vCPUs, summing to 69 s.", "r²SCAN+rVV10 relaxation (8 atoms, 75 k-points, 5 steps): 15 s on 4 vCPUs (AMD EPYC).", "r²SCAN+rVV10 single point with band energies (8 atoms, 5×5×5 k-mesh, bands at 70 k-points): 10 s on 16 vCPUs (AMD EPYC).", "r²SCAN+rVV10 single point with band energies (8 atoms, 5×5×5 k-mesh, bands at 3 k-points): 11 s on 4 vCPUs (AMD EPYC).", "r²SCAN+rVV10+SOC single point with band energies, 2 runs (8 atoms, 75 k-points): 12 s (bands at 8 k-points) and 12 s (with a search for the band edges over many further k-points) on 16 vCPUs (AMD EPYC).", "Together these used 16 vCPU-minutes."]}}